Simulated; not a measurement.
{"formula": "Nd2CoPtO6", "space_group": "P2_1/c", "property": "barrier to an ion's migration", "of": {"ion": "Nd", "charge": 3, "mechanism": "vacancy", "path": "the easiest that leads in all three directions"}, "method": {"name": "r²SCAN+U (U = 2.3 eV on Co) in a supercell, on paths from nudged elastic bands in the learned potential PET-OMat", "program": "Our DFT code, with UPET 0.3.1 and ASE 3.30 for the paths", "known_error": ""}, "notes": ["The barrier is the least energy, above the lowest form of one isolated vacancy, at which the hops that were found join into one network in three directions. The energy to make the vacancy, its binding to other defects, and zero-point motion are left out.", "The potential's own figures and the size corrections come from structures that the learned potential PET-OMat relaxed and DFT didn't. The potential was trained on PBE, and has no notion of charge.", "Each energy has its own size correction, for the strain between the defect and its periodic copies, which the potential finds in a cell of 320 atoms. By a sum over point charges, the charge's interaction with its copies makes the barrier too high by about 2.0 eV divided by the static permittivity, which wasn't calculated.", "The search follows a limited number of forms and hops, and can miss a lower path.", "Fixed settings of the search for hops, unless a run says otherwise: BFGS relaxes the defect's forms to 0.015 eV/Å or for 150 steps, whichever comes first. Each hop is first relaxed halfway along, in up to 5 of the roomiest ways past the atoms in between. Only hops that may bear on a barrier, and a few more, get a band, by one of those ways. Another way gets one only if its middle lies below that band's top, so a lower way can be missed. A band starts with 5 to 9 images between its ends, and has springs of 1 eV/Å² and the improved tangent. FIRE moves it to 0.3 eV/Å or for 25 steps, and then, with its top image climbing and looser limits for the others, to 0.04 eV/Å or for 80 steps. A band that passes a resting place is split there. A top image that hasn't settled is then moved on its own, by BFGS. A hop is given up if its ends relax to other places, if over 0.12 eV/Å is left on its top image, or if an atom jumps over 2.2 Å between images. In a larger cell BFGS relaxes each form and saddle to 0.01 eV/Å or for 110 steps, with a saddle kept from moving along its unstable mode, or along its band if none is found. It counts as lost there if its fastest atom's distance to one of its 4 nearest neighbours changes by over 0.3 Å. Any band still running 120 minutes into the search is stopped, and so is any relaxation at 180 minutes.", "Fixed settings of the denser bands in PET-OMat: up to 12 hops that still have no saddle, and may decide the easiest path or the barrier that was asked for, get such bands from two starts, and keep the lower. Those have 7 to 35 images between their ends, whatever number the run has set, and springs of 5 eV/Å². FIRE moves them whole for up to 250 steps, and only then do their top images climb, by BFGS. They are given up 220 minutes into the search, and in this potential the search's other two limits on time are 180 minutes longer than usual.", "Fixed settings of DFT's correction of a hop: it takes up to 10 quasi-Newton steps, which start from the potential's force constants and move no atom over 0.2 Å. They end once the next is predicted to change the energy by under 0.02 eV, or 0.06 after the last that is allowed, and that change is added. A saddle whose first forces reach 0.15 eV/Å (rms) is also tested by a step off it, if any step is left.", "The values leave out spin–orbit coupling.", "The remaining notes are on the crystal's structure and ground state.", "Nd is calculated as trivalent, with its 4f electrons held in the core, so their moment and levels are left out. Its PAW file is pslibrary's, regenerated with an added f projector that was set by agreement with VASP.", "VASP's runs for spin–orbit coupling didn't start from the ground state's filling of the orbitals, and with a U they may have ended in others.", "In our tests on oxides, the gap in r²SCAN with a U missed measured ones by 0.5 eV on average, and was about as often too wide as too narrow.", "The ground state's values with spin–orbit coupling are our DFT code's without it, plus the changes that VASP finds in r²SCAN+U, since our DFT code can't add it with our PAW files that hold 4f electrons in the core.", "r²SCAN+U can choose the wrong magnetic order, or give one to a crystal that really has none."], "caution": "Some of these results are doubtful; see the notes after them.", "values": {"barrier_in_all_three_directions_eV": 3.08, "hops_calculated_in_DFT": [{"between": "two Nd sites", "length_Å": 4.12, "direction": "along ⟨110⟩", "saddle_above_the_lowest_form_eV": 2.83}, {"between": "two Nd sites", "length_Å": 3.98, "saddle_above_the_lowest_form_eV": 2.89}, {"between": "two Nd sites", "length_Å": 3.98, "saddle_above_the_lowest_form_eV": 3.08}], "neighbours_of_the_moving_ion": {"at_the_limiting_saddle": "4 O at 2.22 to 2.41 Å, 2 more O at 2.78 to 2.81 Å and 2 Co at 2.85 Å", "nearest_other_atom_there": "Pt at 3.06 Å", "nearest_O_there_had_they_not_moved": "1.61 to 2.45 Å", "nearest_O_when_it_is_on_its_lattice_site": "8 at 2.35 to 2.73 Å"}, "size_correction_in_the_barrier_eV": -0.04, "by_the_learned_potential_alone": {"barrier_in_all_three_directions_eV": 2.82, "energies_along_the_limiting_hop_without_size_correction_eV": [0.0, 0.43, 1.25, 2.19, 2.85, 2.19, 1.27, 0.44, 0.0], "limiting_hop_bows_by_Å": 0.1}}, "structure": {"cell": {"a": 5.44, "b": 5.801, "c": 9.505, "beta": 124.87}, "sites": [["Nd", "4e", 0.2695, 0.067, 0.7501], ["Co", "2a", 0, 0, 0], ["Pt", "2d", 0.5, 0, 0.5], ["O", "4e", 0.151, 0.0314, 0.2511], ["O", "4e", 0.2469, 0.6953, 0.0498], ["O", "4e", 0.363, 0.2047, 0.0524]], "relaxed_in": "r²SCAN+U (U = 2.3 eV on Co)", "starting_structure": "a calculated one from the Open Quantum Materials Database"}, "ground_state": {"method": "r²SCAN+U", "program": "our DFT code", "energy_above_hull_meV_per_atom": 0, "magnetic_order_without_4f_moments": "antiferromagnetic"}, "notes_on_the_results": {"notes": ["Those differ slightly, which adds to the error of any difference between the runs, and can by itself fail a check.", "The supercell has 80 atoms and repeats every 10.9 Å, with the crystal's lattice held. The vacancy is made by removing Nd³⁺, against a uniform background charge, so no polaron goes with it. A real vacancy may take a lower charge than that.", "The supercell's net moment is 0.0 μB with the vacancy at rest, and 0.0 at the saddle. Each was started from one pattern of spins, and other states of the spins or orbitals, which weren't searched, could shift the barrier.", "On the potential's vacancy and saddle, r²SCAN+U found forces of 0.19 eV/Å (rms). Relaxing them in r²SCAN+U moved atoms by up to 0.10 Å. That took 1 step for the vacancy and 1 step for the saddle.", "Of 7 candidate hops, the potential has a finished band for 4. The search dropped 3 of the 7 beforehand, for lying over about 5 eV halfway or for sliding to another resting place. With no correction for the cell's size, it has the limiting hop's top at 2.85 eV. The lowest hop that this calculation left to the potential is one of 3.83 Å along ⟨110⟩, with its top at 3.43 eV.", "The easiest path, which crosses the crystal along b, takes 2.83 eV, by a calculation that rests partly on structures which only the potential relaxed.", "To the potential this lattice is squeezed, with a mean pressure of 3.3 GPa, which can shift its own values. PET-OMat learned the oxides and fluorides of Co with a Hubbard U. PET-OMat takes no spins as input, and learned mostly from parallel ones.", "In the supercell the potential has 2.65 eV for the saddle that limits its own easiest path, and on the same structures, with no atom moved, a second potential, MACE-MPA-0, has 2.84 eV."]}, "run_times": {"this_property": ["The learned potential PET-OMat, relaxations and nudged elastic bands for a vacancy's hops, then single points of the smaller cell in MACE-MPA-0 (79 atoms, at least 4 paths, minima and saddles relaxed again with 319 atoms): 3.0 min on 16 vCPUs (Intel Xeon).", "The learned potential PET-OMat, finite-difference Hessian to precondition DFT's steps, 4 runs (79 atoms): 48 to 75 s each on 4 vCPUs (AMD EPYC), summing to 4.1 min.", "Our DFT code, r²SCAN+U single point, 11 runs (79 atoms, 1 k-point, spin-polarised, charged cell): 2.2 to 7.8 min each on 4 vCPUs (Intel Xeon), summing to 43 min.", "Our DFT code, r²SCAN+U single point, with its SCF unconverged, 2 runs (79 atoms, 1 k-point, spin-polarised, charged cell): 22 to 23 min each on 4 vCPUs (Intel Xeon).", "Our DFT code, r²SCAN+U single point, 2 runs (79 atoms, 1 k-point, spin-polarised, charged cell): 4.9 to 6.8 min each on 16 vCPUs.", "Together these used 10 vCPU-hours."]}}